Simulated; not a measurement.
{"formula": "CuCdCl4·4H2O", "space_group": "P-1", "property": "band gap", "method": {"name": "HSE06, without phonons or spin–orbit coupling", "program": "dft", "known_error": "In our tests on nine magnetic oxides of copper, HSE06's gap was always wider than the measured one, by 1.4 eV on average."}, "notes": ["Whether the gap is direct is judged in the zone of the magnetic cell, which is twice as large as the crystal's primitive cell and folds its bands.", "Excitations within a partly filled d shell can absorb light far below this gap.", "The remaining notes are on the crystal's structure and ground state.", "r²SCAN+rVV10 can choose the wrong magnetic order, or give one to a crystal that really has none."], "caution": "The crystal's structure or ground state is in some doubt; see the notes after the results.", "structure": {"cell": {"a": 3.864, "b": 6.946, "c": 8.583, "alpha": 87.95, "beta": 83.01, "gamma": 74.74}, "sites": [["Cu", "1a", 0, 0, 0], ["Cd", "1f", 0.5, 0, 0.5], ["O", "2i", 0.1288, 0.7186, 0.9551], ["O", "2i", 0.2679, 0.494, 0.2092], ["H", "2i", 0.1098, 0.4097, 0.2459], ["H", "2i", 0.1531, 0.6399, 0.0541], ["H", "2i", 0.3542, 0.6634, 0.8853], ["H", "2i", 0.278, 0.5694, 0.3016], ["Cl", "2i", 0.1277, 0.737, 0.53], ["Cl", "2i", 0.4345, 0.0595, 0.8063]], "relaxed_in": "r²SCAN+rVV10", "starting_structure": "a measured one from the Crystallography Open Database"}, "values": {"band_gap_eV": 3.56, "gap_type": "indirect", "least_direct_gap_eV": 3.61, "sizes_of_the_largest_moments_within_atomic_spheres_μB": {"Cu": 0.73}}, "ground_state": {"method": "r²SCAN+rVV10", "program": "dft", "energy_above_hull_meV_per_atom": 0, "band_gap_eV": 1.49, "magnetic_order": "antiferromagnetic", "kind_of_order_is_decided_in_this_method": false}, "notes_on_the_results": {"notes": ["The remaining notes are on the crystal's structure and ground state.", "The magnetic order is undecided, since the lowest states are too close to rank with confidence.", "The gap depends on the order: in r²SCAN+rVV10 and on the same k-points, another state, with a net moment of 1.0 μB per formula unit, has a gap that is 0.07 eV narrower."]}, "run_times": {"this_property": ["HSE06 single point with band energies (36 atoms, 20 k-points, bands at 7 k-points, spin-polarised): 87 s on 16 vCPUs (AMD EPYC)."]}}